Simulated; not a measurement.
{"formula": "Ba3In2MoO9", "space_group": "P-3m1", "property": "electric field gradients and quadrupole couplings", "method": {"name": "r²SCAN", "program": "dft", "known_error": "In our tests on 74 crystals, 83 quadrupole couplings of various elements lay typically 10% from the measured ones, and within 25% four times in five, though small ones can be far off."}, "notes": ["The gradients are for atoms at rest. Vzz is the tensor's principal value of largest size. A coupling is the size of eQVzz/h, for the isotope's tabulated quadrupole moment Q (Stone, IAEA, INDC(NDS)-0833, 2021). A site's number counts its element's sites in the structure's order.", "Spin–orbit coupling is left out, which can move the gradients at and beside In. In our tests it moved some heavy elements' by next to nothing, and Bi's in Bi₂Se₃ by over half.", "The remaining notes are on the crystal's structure and ground state.", "The gap in r²SCAN is typically 20 to 30% too narrow, by our tests."], "caution": "The crystal's structure or ground state is in some doubt; see the notes after the results.", "structure": {"cell": {"a": 5.888, "c": 7.204}, "sites": [["Ba", "1a", 0, 0, 0], ["Ba", "2d", "1/3", "2/3", 0.3145], ["In", "2d", "1/3", "2/3", 0.8326], ["Mo", "1b", 0, 0, 0.5], ["O", "3e", 0.5, 0, 0], ["O", "6i", 0.1552, 0.8448, 0.6521]], "relaxed_in": "r²SCAN", "starting_structure": "a calculated one from the Materials Project"}, "values": {"sites": {"Ba1": {"Vzz_1e21_V_per_m2": 5.67, "asymmetry": 0.0, "isotope": "137Ba", "quadrupole_coupling_size_MHz": 32.3, "highest_NQR_line_MHz": 16.2}, "Ba2": {"Vzz_1e21_V_per_m2": -3.1, "asymmetry": 0.0, "isotope": "137Ba", "quadrupole_coupling_size_MHz": 17.7, "highest_NQR_line_MHz": 8.86}, "In": {"Vzz_1e21_V_per_m2": 1.87, "asymmetry": 0.0, "Vzz_axis": "along c", "isotope": "115In", "quadrupole_coupling_size_MHz": 34.8, "highest_NQR_line_MHz": 5.8}, "Mo": {"Vzz_1e21_V_per_m2": 2.06, "asymmetry": 0.0, "isotope": "95Mo", "quadrupole_coupling_size_MHz": 1.1, "highest_NQR_line_MHz": 0.329}, "O1": {"Vzz_1e21_V_per_m2": 7.59, "asymmetry": 0.03, "isotope": "17O", "quadrupole_coupling_size_MHz": 4.7, "highest_NQR_line_MHz": 1.41}, "O2": {"Vzz_1e21_V_per_m2": 3.73, "asymmetry": 0.04, "isotope": "17O", "quadrupole_coupling_size_MHz": 2.31, "highest_NQR_line_MHz": 0.692}}}, "ground_state": {"method": "r²SCAN", "program": "dft", "energy_above_hull_meV_per_atom": 8, "magnetic_order": "none"}, "notes_on_the_results": {"notes": ["By Löwdin's projections, In's p orbital along the axis of Vzz holds 0.42 electrons, and the two across it 0.43 each on average. These counts move charge from anions to cations, so they compare only between sites with like neighbours, and to about 0.03 electron. In our tests an imbalance of under 0.2 electron followed the gradient poorly.", "The remaining notes are on the crystal's structure and ground state.", "The crystal lies 8 meV per atom above another structure of this formula, one built by analogy with a form of Ba₃In₂WO₉, in space group Immm."]}, "run_times": {"this_property": ["r²SCAN single point with electric field gradients (15 atoms, 240 k-points): 15 s on 4 vCPUs (AMD EPYC).", "r²SCAN single point (15 atoms, 240 k-points): 19 s on 4 vCPUs (AMD EPYC).", "Together these used 2.3 vCPU-minutes."]}}